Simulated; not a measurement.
{"series": "Capture at the levels of Hf_Al–Zr_Al in wurtzite AlN", "what_changes": "the charge", "about": "These values are gathered from the members' own records, and the series may have further members that aren't given here. A pair of members is compared in the methods that have both. The methods disagree on it if two put it in opposite orders, each by more than any stated margin, and it's otherwise too close to tell if one is within that margin. Signs are counted likewise. A percentage is null where the mean size is within the margin. Agreement between methods doesn't show that they're right.", "quantities": [{"quantity": "the level above the valence band, in eV", "methods_and_checks": ["DFT, in supercells of 120 to 224 sites, with the screened hybrid HSE06, r²SCAN with 1/ε∞ of exact exchange (DD-r²SCAN), the middle-range hybrid HISS and plain r²SCAN. Each has its own band edges and its own curves, along the line between the two charges' minima. A small v is a vacancy. HSE06's levels passed their lab check, missing 55 measured ones, mostly in Si, Ge and GaN, by 0.13 eV on average (10% of the gap), while HISS's and r²SCAN's failed it. HSE06's differences within a host missed by 0.14 eV, nearly their own mean size, its only three in oxides were about 0.4 eV too shallow, and no gate oxide or silicon nitride was checked."], "members": [{"member": "(+2/+1)", "note": "Its own record has further notes.", "HSE06": 3.48, "DD-r²SCAN": 3.94, "HISS": 3.94, "r²SCAN": 2.91}, {"member": "(+1/0)", "note": "Its own record has further notes.", "HSE06": 4.23, "DD-r²SCAN": 4.76, "HISS": 4.77, "r²SCAN": 3.66}, {"member": "(0/-1)", "HSE06": 4.92, "DD-r²SCAN": 5.52, "HISS": 5.51, "r²SCAN": 4.37}], "agreement": {"margin": 0.03, "all methods": {"on_each_member's_sign": {"agree": 3, "disagree": 0}, "on_each_pair's_order": {"agree": 3, "disagree": 0}}, "DD-r²SCAN against HSE06": {"on_each_member's_sign": {"agree": 3, "disagree": 0}, "on_each_pair's_order": {"agree": 3, "disagree": 0}, "mean_difference": 0.53, "mean_absolute_difference_as_percent_of_the_mean_size": 12.6, "mean_absolute_difference_in_changes_between_members_as_percent_of_their_mean_size": 9.7}, "HISS against HSE06": {"on_each_member's_sign": {"agree": 3, "disagree": 0}, "on_each_pair's_order": {"agree": 3, "disagree": 0}, "mean_difference": 0.53, "mean_absolute_difference_as_percent_of_the_mean_size": 12.6, "mean_absolute_difference_in_changes_between_members_as_percent_of_their_mean_size": 9.0}, "r²SCAN against HSE06": {"on_each_member's_sign": {"agree": 3, "disagree": 0}, "on_each_pair's_order": {"agree": 3, "disagree": 0}, "mean_difference": -0.563, "mean_absolute_difference_as_percent_of_the_mean_size": 13.4, "mean_absolute_difference_in_changes_between_members_as_percent_of_their_mean_size": 1.4}}}, {"quantity": "the mean of the two charges' relaxation energies, in eV", "methods_and_checks": ["DFT, in supercells of 120 to 224 sites, with the screened hybrid HSE06, r²SCAN with 1/ε∞ of exact exchange (DD-r²SCAN), the middle-range hybrid HISS and plain r²SCAN. Each has its own band edges and its own curves, along the line between the two charges' minima. A small v is a vacancy. These missed their lab check: 20 in HSE06, mostly in GaN, were too large by 0.17 eV on average (53% of their mean), as an offset and not a factor, though changes within a host were good to 28%."], "members": [{"member": "(+2/+1)", "note": "Its own record has further notes.", "HSE06": 0.88, "DD-r²SCAN": 0.96, "HISS": 0.97, "r²SCAN": 0.87}, {"member": "(+1/0)", "note": "Its own record has further notes.", "HSE06": 0.78, "DD-r²SCAN": 0.83, "HISS": 0.84, "r²SCAN": 0.76}, {"member": "(0/-1)", "HSE06": 0.51, "DD-r²SCAN": 0.54, "HISS": 0.55, "r²SCAN": 0.51}], "agreement": {"margin": 0.03, "all methods": {"on_each_member's_sign": {"agree": 3, "disagree": 0}, "on_each_pair's_order": {"agree": 3, "disagree": 0}}, "DD-r²SCAN against HSE06": {"on_each_member's_sign": {"agree": 3, "disagree": 0}, "on_each_pair's_order": {"agree": 3, "disagree": 0}, "mean_difference": 0.0533, "mean_absolute_difference_as_percent_of_the_mean_size": 7.4, "mean_absolute_difference_in_changes_between_members_as_percent_of_their_mean_size": 13.5}, "HISS against HSE06": {"on_each_member's_sign": {"agree": 3, "disagree": 0}, "on_each_pair's_order": {"agree": 3, "disagree": 0}, "mean_difference": 0.0633, "mean_absolute_difference_as_percent_of_the_mean_size": 8.8, "mean_absolute_difference_in_changes_between_members_as_percent_of_their_mean_size": 13.5}, "r²SCAN against HSE06": {"on_each_member's_sign": {"agree": 3, "disagree": 0}, "on_each_pair's_order": {"agree": 3, "disagree": 0}, "mean_difference": -0.01, "mean_absolute_difference_as_percent_of_the_mean_size": 1.4, "mean_absolute_difference_in_changes_between_members_as_percent_of_their_mean_size": 5.4}}}, {"quantity": "the classical barrier to capturing an electron, in eV, where the level is in the gap and the curves give one under 2.5", "methods_and_checks": ["DFT, in supercells of 120 to 224 sites, with the screened hybrid HSE06, r²SCAN with 1/ε∞ of exact exchange (DD-r²SCAN), the middle-range hybrid HISS and plain r²SCAN. Each has its own band edges and its own curves, along the line between the two charges' minima. A small v is a vacancy. These missed their lab check: half of 16 in HSE06 were 0.12 to 2.3 eV where the measured activation energy is under 0.09, so a high one doesn't show that the real capture is slow."], "members": [{"member": "(+2/+1)", "note": "Its own record has further notes. HSE06's is not found, as the level stops moving."}, {"member": "(+1/0)", "note": "Its own record has further notes. DD-r²SCAN's rests on an extended curve."}, {"member": "(0/-1)", "HSE06": 0.01, "r²SCAN": 0.0}]}]}